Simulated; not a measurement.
{"formula": "Na3Bi", "space_group": "P-3c1", "property": "relaxed structure and formation energy", "method": {"name": "r²SCAN+rVV10", "program": "our DFT code"}, "notes": ["A learned potential took the relaxation's first steps, and DFT finished it. No distortion of lower symmetry was looked for, except any that an order of spins or orbitals brings, so the crystal may be unstable against one.", "The hull is built from a list of measured and predicted phases of these elements, in the same method. Most of those were relaxed by a learned potential and then loosely by DFT, which in a few left the potential's cell as it was.", "Without spin–orbit coupling, which lowers free atoms of Tl, Pb, Bi and Po, the cohesive energy is too high.", "A label such as Na1 counts that element's sites, in the structure's order.", "The formation energy is relative to bcc Na and rhombohedral Bi.", "Without spin–orbit coupling, the gap in r²SCAN+rVV10 of a compound of Pb, Bi or Po can be far wider than the real one, as it is in PbTe and Bi₂Te₃.", "With spin–orbit coupling a gap in r²SCAN+rVV10 is usually too narrow, so it needn't be nearer the real one than the gap without."], "caution": "Some of these results are doubtful; see the notes after them.", "structure": {"cell": {"a": 9.35, "c": 9.584}, "sites": [["Na", "2a", 0, 0, 0.25], ["Na", "4d", "1/3", "2/3", 0.2169], ["Na", "12g", 0.0239, 0.3467, 0.4166], ["Bi", "6f", 0.6651, 0, 0.25]], "relaxed_in": "r²SCAN+rVV10", "before_relaxation": {"source": "a calculated one from the Materials Cloud three-dimensional crystals database, as copied in the data set Massive Atomic Diversity", "space_group": "P-3c1", "cell": {"a": 9.369, "c": 9.589}, "sites": [["Na", "2a", 0, 0, 0.25], ["Na", "4d", "1/3", "2/3", 0.2013], ["Na", "12g", 0.0349, 0.3538, 0.4166], ["Bi", "6f", 0.6635, 0, 0.25]]}}, "values": {"formation_energy_eV_per_atom": -0.496, "energy_above_hull_meV_per_atom": 0, "cohesive_energy_eV_per_atom": 1.98, "band_gap_eV": 0.26, "gap_is_direct": true, "least_direct_gap_eV": 0.26, "density_g_per_cm3": 3.82, "volume_Å3_per_atom": 30.24, "magnetic_order": "none", "formation_energy_with_spin_orbit_eV_per_atom": -0.485, "band_gap_with_spin_orbit_eV": 0.0, "states_at_fermi_level_with_spin_orbit_per_eV_per_atom": null, "dimensions_of_bonding": 3, "is_polar": false, "nearest_neighbours_Å": {"Na–Bi": 3.13}, "neighbours": {"Na1": "3 Bi at 3.13 Å and 6 Na at 3.52 Å", "Na2": "3 Bi at 3.13 Å and 9 Na (3 at 3.51, 3 at 3.52 and 3 at 4.12 Å)", "Na3": "4 Bi at 3.20 to 3.67 Å and 8 Na (7 at 3.22 to 3.52 and 1 at 4.12 Å)", "Bi": "11 Na at 3.13 to 3.67 Å"}, "lowest_mixture_of_other_formulas": [{"formula": "Na5Bi2", "space_group": "Ibam", "share_of_atoms": 0.875, "formation_energy_eV_per_atom": -0.421, "structure_is_from": "Alexandria"}, {"formula": "Na", "share_of_atoms": 0.125}], "energy_above_that_mixture_meV_per_atom": -128}, "measured": ["Measured on Na3Bi (P63/mmc): band gap 0.36 eV (film, 1 layer, 5 K, scanning tunnelling spectroscopy).", "Measured on Na3Bi (bilayer (two triple layers), (001) oriented, P63/mmc): band gap 0.41 eV (few layers, film, 2 layers, 5 K, scanning tunnelling spectroscopy).", "Measured on Na3Bi (6-layer polytype, P63/mmc): band gap 0.07 eV (film, 3 layers, 4.5 K, scanning tunnelling spectroscopy).", "Measured on Na3Bi (monolayer (single triple layer), (001) oriented, P63/mmc): band gap 0.44 eV (monolayer, film, 5 K, scanning tunnelling spectroscopy).", "Measured on Na3Bi (P63/mmc): density 3.7 g/cm³ (X-ray density).", "Measured on Na3Bi (hexagonal, P63/mmc): density 3.7 g/cm³ (calculated density).", "Measured on Na3Bi (P63/mmc): formation enthalpy -191 kJ/mol, or -0.494 eV/atom.", "Measured on BiNa3 (P63/mmc): formation enthalpy -190.5 kJ/mol.", "Measured on Na3Bi (P63/mmc): formation enthalpy -180 kJ/mol (powder, experimental enthalpy quoted from thermochemical tables)."], "notes_on_the_results": {"notes": ["The values with spin–orbit coupling rest on a further run, with no atom moved. All the others leave it out. In our tests on six compounds, our DFT code and VASP differed by 0.01 eV per atom on average in the coupling's effect on the formation energy. Its states at the Fermi level have no value with spin–orbit coupling, since the mesh of k-points doesn't resolve so few.", "With a gap as narrow as this crystal's, r²SCAN+rVV10 can put the wrong valley lowest, as it does in Ge.", "Another structure of this formula, a measured one (COD 1010291) in space group P6_3/mmc, is level with the crystal, and has nearly the same volume.", "No moments survive from a start with parallel spins.", "The band gap is direct, at Γ.", "With spin–orbit coupling it has no gap, as the valence and conduction bands touch."], "on_the_method": {"known_error": "On compounds with a large volume per atom in our tests, it missed measured formation enthalpies by 0.06 eV per atom and volumes by 1.7% on average. Its competing phases and elements may have used any of our builds. Put on one zero, their energies agreed within 0.13 meV per atom in nine of ten, but about one magnetic run in fifty ended in another state."}}, "run_times": {"relaxation_and_ground_state": ["The learned potential PET-MAD, first guess at the structure, which DFT may not use (24 atoms): 16 s on 4 vCPUs (AMD EPYC).", "Our DFT code, r²SCAN+rVV10 single point, 3 runs (24 atoms): from 8 s (4×4×4 k-mesh) to 11 s (18 k-points, spin-polarised, light settings) on 16 vCPUs (AMD EPYC), summing to 30 s.", "Our DFT code, r²SCAN+rVV10 single point, 2 runs (24 atoms, 18 k-points): 16 s (light settings) and 17 s on 4 vCPUs (AMD EPYC).", "Our DFT code, r²SCAN+rVV10 relaxation (24 atoms, 3×3×3 k-mesh, 5 steps): 13 s on 16 vCPUs (AMD EPYC).", "Our DFT code, r²SCAN+rVV10 single point with band energies, 2 runs (24 atoms, 48 k-points): 9 s (bands at 3 k-points) and 18 s (bands at 39 k-points) on 16 vCPUs (AMD EPYC).", "Our DFT code, r²SCAN+rVV10+SOC single point with band energies, 2 runs (24 atoms, 18 k-points): 28 s (bands at 7 k-points) and 98 s (with a search for the band edges over many further k-points) on 16 vCPUs (AMD EPYC).", "Our DFT code, r²SCAN+rVV10+SOC single point with density of states (24 atoms, 3×3×3 k-mesh, 6×6×6 k-mesh for the density of states): 4.7 min on 16 vCPUs (AMD EPYC).", "Together these used 2.2 vCPU-hours."]}}